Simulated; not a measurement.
{"formula": "SrWO4", "space_group": "P4/nbm", "property": "refractive index and optical absorption", "method": {"name": "r²SCAN by independent particles, moved to HSE06's gap, without excitons, local fields, phonons or spin–orbit coupling", "program": "dft", "known_error": "In our tests on 54 crystals with direct gaps over 1.2 eV, it missed the refractive index measured below the gap by 3% on average, while Abbe numbers were about a quarter too high, and absorption near the edge was often only half the measured."}, "notes": ["If p, d or f levels of W form a band edge, spin–orbit coupling mixes them, which can brighten a weak or forbidden transition, though not one that parity forbids, and can shrink the spread between polarisations.", "The onsets share the error of HSE06's gap. In our tests on 35 oxides of early transition metals to which it gave over 4 eV, HSE06's gap was always wider than the measured one, mostly an edge of absorption, by 1.0 eV on average.", "The remaining notes are on the crystal's structure and ground state.", "In a wide-gap oxide of Ti, V, Nb, Ta, Mo or W, the gap in r²SCAN is typically 0 to 15% below the measured edge of absorption, by our tests."], "structure": {"origin_choice": 2, "cell": {"a": 5.864, "c": 5.079}, "sites": [["Sr", "2a", 0.25, 0.25, 0], ["W", "2d", 0.75, 0.25, 0.5], ["O", "8m", 0.0825, 0.9175, 0.2777]], "relaxed_in": "r²SCAN", "starting_structure": "a guess, made by putting other elements into another crystal's structure, and relaxing or resizing it with learned potentials"}, "values": {"refractive_index_at_long_wavelengths": 1.93, "electronic_permittivity": 3.71, "refractive_index_at_589_nm": 1.96, "refractive_index_at_589_nm_by_polarisation": {"across c": 1.94, "along c": 2.01}, "birefringence_at_long_wavelengths": 0.068, "birefringence_at_589_nm": 0.073, "abbe_number": 39, "onset_of_direct_absorption_at_1_per_μm_eV": 5.78, "onset_above_band_gap_eV": 0.42, "onset_of_direct_absorption_at_10_per_μm_eV": 6.12, "direct_absorption_at_589_nm_per_μm": 0, "efficiency_of_an_ideal_solar_cell_0.5_μm_thick_by_direct_absorption_percent": 0.0}, "measured": ["Measured on SrWO4 (scheelite, I41/a): refractive index 1.9157 (single crystal, at 435.8 nm, along c, minimum deviation prism).", "Measured on SrWO4 (I41/a): refractive index 1.8618 (at 589 nm, in the basal plane).", "Measured on SrWO4 (I41/a): refractive index 1.8719 (at 589 nm, along c).", "Measured on SrWO4 (scheelite, I41/a): refractive index 1.9267 (single crystal, at 435.8 nm, in the basal plane, minimum deviation prism).", "Measured on SrWO4 (scheelite, I41/a): refractive index 1.8807 (single crystal, at 632.8 nm, along c, minimum deviation prism).", "Measured on SrWO4 (scheelite, I41/a): refractive index 1.8947 (single crystal, at 589.3 nm, in the basal plane, minimum deviation prism)."], "ground_state": {"method": "r²SCAN", "program": "dft", "energy_above_hull_meV_per_atom": 46, "magnetic_order": "none"}, "notes_on_the_results": {"notes": ["Every transition is moved up by 1.07 eV, which makes the least direct gap 5.36 eV, as in HSE06. That is also its band gap.", "The transition across r²SCAN's least direct gap, at Γ, is forbidden or nearly so: its Kane energy 2|p|²/m is under 0.01 eV. The first transition at that point whose mean Kane energy is 1 eV or more lies 0.91 eV higher.", "Direct absorption that is under 1 per μm, but can still matter in a thick piece, begins at the least direct gap of 5.36 eV.", "Some polarisation reaches 1 per μm at 5.65 eV, and at 5.85 eV all of them do, a spread of 0.20 eV. By axis, it is first reached at 5.85 eV across c and 5.65 eV along c.", "Up to 12 eV, the mean ε₂, smoothed, has peaks of 7.4 at 6.8 eV, 5.5 at 9.2 eV and 5.9 at 10.2 eV.", "The remaining notes are on the crystal's structure and ground state.", "The crystal's relaxation began in space group P2/c with 12 atoms in the primitive cell, and ended within 0.03 Å of the higher symmetry of space group P4/nbm.", "The crystal lies 46 meV per atom above another structure of this formula, one from the Materials Project in space group I4_1/a."]}, "run_times": {"this_property": ["HSE06 single point with band energies (12 atoms, 36 k-points, bands at 5 k-points): 15 s on 16 vCPUs (AMD EPYC).", "r²SCAN single point with independent-particle optics, 2 runs (12 atoms, 96 k-points): 11 s (1 k-point for the optics, 42 empty bands) and 2.2 min (58 empty bands) on 4 vCPUs (AMD EPYC).", "Together these used 14 vCPU-minutes."]}}